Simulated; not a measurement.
{"formula": "Sc6Sn2CO", "space_group": "Fm-3m", "property": "electric field gradients and quadrupole couplings", "method": {"name": "r²SCAN", "program": "dft", "known_error": "In our tests on 74 crystals, 83 quadrupole couplings of various elements lay typically 10% from the measured ones, and within 25% four times in five, though small ones can be far off."}, "notes": ["The gradients are for atoms at rest. Vzz is the tensor's principal value of largest size. A coupling is the size of eQVzz/h, for the isotope's tabulated quadrupole moment Q (Stone, IAEA, INDC(NDS)-0833, 2021).", "Spin–orbit coupling is left out, which can move the gradients at and beside Sn. In our tests it moved some heavy elements' by next to nothing, and Bi's in Bi₂Se₃ by over half."], "values": {"sites": {"Sc": {"Vzz_1e21_V_per_m2": -6.69, "asymmetry": 0.0, "Vzz_axis": "along ⟨100⟩ (along its bonds to C and O)", "isotope": "45Sc", "quadrupole_coupling_size_MHz": 35.6, "highest_NQR_line_MHz": 7.62}, "Sn": {"Vzz_1e21_V_per_m2": 0.0}, "C": {"Vzz_1e21_V_per_m2": 0.0}, "O": {"Vzz_1e21_V_per_m2": 0.0}}}, "structure": {"cell": {"a": 8.955}, "sites": [["Sc", "24e", 0.2481, 0, 0], ["Sn", "8c", 0.25, 0.25, 0.25], ["C", "4a", 0, 0, 0], ["O", "4b", 0.5, 0.5, 0.5]], "relaxed_in": "r²SCAN", "starting_structure": "a calculated one from the Alexandria database"}, "ground_state": {"method": "r²SCAN", "program": "dft", "energy_above_hull_meV_per_atom": 17, "magnetic_order": "none"}, "notes_on_the_results": {"notes": ["Among the atoms of Sc, Vzz lies along 3 different directions."]}, "run_times": {"this_property": ["r²SCAN single point with electric field gradients, 2 runs (10 atoms): 11 s (1,024 k-points) and 20 s (13×13×13 k-mesh) on 4 vCPUs (AMD EPYC)."]}}